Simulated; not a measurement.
{"formula": "Au3P11", "space_group": "Cm", "property": "Seebeck coefficient against doping and temperature", "of": {"carriers": "holes"}, "method": {"name": "Boltzmann equation at a constant relaxation time, on r²SCAN's bands with spin–orbit coupling", "program": "The DFT code and BoltzTraP2 26.3.1", "known_error": "In our tests on 18 doped crystals with gaps under 1 eV in r²SCAN, it missed 76 measured coefficients by 24 μV/K in the median, and nine in ten by under 100."}, "notes": ["BoltzTraP2 interpolated the bands from 523 k-points that symmetry leaves distinct, and misses further points near the edges by about 2 meV.", "Each mass is that of one parabolic band with as many holes and the same conductivity or Seebeck coefficient. Those are of the holes alone, and count the undoped crystal's own among them.", "The values without an axis are for grains of all orientations side by side. In so low a symmetry the axes are the conductivity's principal ones, which are found anew at each doping and temperature.", "While one sign of carrier conducts, the coefficient depends on how the relaxation time changes with energy, and not on its length. The second set of values has scattering in proportion to the density of states, which in doped crystals missed measurements by more, nearly always falling short, and sometimes had the wrong sign.", "Doping only moves the Fermi level in the static crystal's bands, which is crude at 10²¹ per cm³. Phonon drag and polarons are left out, and whether the crystal can be so doped or so heated isn't calculated."], "caution": "Some of these results are doubtful; see the notes after them.", "values": {"net_doping_per_cm3": [1e+18, 1e+19, 1e+20, 1e+21], "seebeck_coefficient_microvolt_per_K": {"300 K": [357, 170, 49, null], "600 K": [442, 253, 96, null], "900 K": [248, 304, 145, 84]}, "seebeck_coefficient_with_scattering_by_density_of_states_microvolt_per_K": {"300 K": [309, 128, 19, null], "600 K": [391, 199, 43, null], "900 K": [363, 245, 72, -47]}, "seebeck_coefficient_by_axis_microvolt_per_K": {"best conducting": {"300 K": [352, 166, 46, null], "600 K": [437, 247, 92, null], "900 K": [302, 299, 139, 72]}, "second": {"300 K": [363, 175, 52, null], "600 K": [447, 258, 97, null], "900 K": [217, 304, 143, 107]}, "third": {"300 K": [373, 184, 57, null], "600 K": [456, 271, 111, null], "900 K": [123, 319, 168, 89]}}, "conductivity_over_relaxation_time_1e18_per_ohm_m_s": {"300 K": [0.095, 0.93, 7.5, null], "600 K": [0.087, 0.84, 7.0, null], "900 K": [0.17, 0.75, 6.3, 31]}, "conductivity_over_relaxation_time_by_axis_1e18_per_ohm_m_s": {"best conducting": {"300 K": [0.19, 1.8, 13, null], "600 K": [0.16, 1.6, 12, null], "900 K": [0.3, 1.4, 11, 49]}, "second": {"300 K": [0.064, 0.64, 5.6, null], "600 K": [0.061, 0.6, 5.2, null], "900 K": [0.13, 0.54, 4.6, 23]}, "third": {"300 K": [0.036, 0.37, 3.7, null], "600 K": [0.037, 0.37, 3.6, null], "900 K": [0.097, 0.36, 3.3, 21]}}, "undoped_seebeck_coefficient_microvolt_per_K": {"600 K": 166, "900 K": 124}, "undoped_seebeck_coefficient_with_scattering_by_density_of_states_microvolt_per_K": {"600 K": 542, "900 K": 371}, "undoped_seebeck_coefficient_by_axis_microvolt_per_K": {"best conducting": {"600 K": 296, "900 K": 212}, "second": {"600 K": 95, "900 K": 80}, "third": {"600 K": -106, "900 K": -49}}, "undoped_conductivity_over_relaxation_time_1e18_per_ohm_m_s": {"600 K": 0.0094, "900 K": 0.14}, "undoped_conductivity_over_relaxation_time_by_axis_1e18_per_ohm_m_s": {"best conducting": {"600 K": 0.016, "900 K": 0.23}, "second": {"600 K": 0.0071, "900 K": 0.11}, "third": {"600 K": 0.0056, "900 K": 0.089}}, "undoped_carriers_of_each_sign_per_cm3": {"600 K": 7.3e+16, "900 K": 1.3e+18}, "fermi_level_below_the_valence_band_top_eV": {"300 K": [-0.04, 0.03, 0.2, null], "600 K": [-0.14, -0.02, 0.18, null], "900 K": [-0.22, -0.08, 0.15, 0.49]}, "conductivity_mass_in_electron_masses": {"300 K": [0.3, 0.3, 0.38, null], "600 K": [0.33, 0.33, 0.4, null], "900 K": [0.38, 0.38, 0.45, 0.91]}, "seebeck_mass_in_electron_masses": {"300 K": [0.34, 0.34, 0.36, null], "600 K": [0.35, 0.35, 0.37, null], "900 K": [0.37, 0.38, 0.42, 0.98]}, "highest_power_factor_over_relaxation_time_1e10_W_per_m_K2_s": {"300 K": 3.0, "600 K": 11, "900 K": 22}, "doping_at_that_power_factor_per_cm3": {"300 K": 7e+20, "600 K": 8e+20, "900 K": 1e+21}, "seebeck_coefficient_at_that_power_factor_microvolt_per_K": {"300 K": 33, "600 K": 62, "900 K": 84}, "with_a_coefficient_of_at_least_100_microvolt_per_K": {"highest_power_factor_over_relaxation_time_1e10_W_per_m_K2_s": {"300 K": 2.8, "600 K": 7.1, "900 K": 15}, "doping_at_that_power_factor_per_cm3": {"300 K": 1e+19, "600 K": 4e+19, "900 K": 3e+20}, "seebeck_coefficient_at_that_power_factor_microvolt_per_K": {"300 K": 143, "600 K": 142, "900 K": 100}}, "gap_of_these_bands_eV": 0.66}, "structure": {"cell": {"a": 12.907, "b": 7.536, "c": 6.506, "beta": 118.89}, "sites": [["Au", "2a", 0, 0, 0], ["Au", "2a", 0.3034, 0, 0.8752], ["Au", "2a", 0.6005, 0, 0.7998], ["P", "2a", 0.0996, 0, 0.7559], ["P", "2a", 0.5121, 0, 0.0583], ["P", "2a", 0.7823, 0, 0.7498], ["P", "4b", 0.0161, 0.2347, 0.5353], ["P", "4b", 0.0747, 0.2513, 0.2644], ["P", "4b", 0.2642, 0.2688, 0.5254], ["P", "4b", 0.3336, 0.3492, 0.292]], "relaxed_in": "r²SCAN", "starting_structure": "a calculated one from the Open Quantum Materials Database"}, "ground_state": {"method": "r²SCAN", "program": "dft", "energy_above_hull_meV_per_atom": 20, "magnetic_order": "none"}, "notes_on_the_results": {"notes": ["The undoped crystal's own electrons and holes change the coefficient by 10 μV/K or more up to 10¹⁸ per cm³ at 900 K, and the second set's often at heavier doping and lower temperature too. Those values hang on the gap, and on giving electrons and holes the same relaxation time. r²SCAN usually makes a gap too narrow. HSE06 gives these bands a gap of 1.06 eV.", "The bands have a gap of 0.66 eV, against a gap of 0.68 eV without spin–orbit coupling.", "Within 0.3 eV of their top, the valence bands have maxima at Γ (one valley).", "The undoped values hang on the gap, and the coefficient above all on the assumption that electrons and holes have the same relaxation time. At 600 K they hold only for a perfect crystal, since a real one's defects can outnumber so few carriers. At 300 K the gap is too wide for the sums to give them.", "A null Seebeck coefficient at one doping is where the Fermi level would lie over 0.5 eV beyond the gap, which wasn't calculated.", "The highest power factor is sought among the dopings of 10¹⁷ to 10²¹ per cm³ that give the coefficient the carriers' own sign, and leave the Fermi level within 0.5 eV of the gap. At 300, 600 and 900 K it is still rising at one of those limits. At 300, 600 and 900 K its coefficient is under 100 μV/K in size, so the carriers' own conduction of heat would leave a poor thermoelectric.", "The remaining notes are on the crystal's structure and ground state.", "The crystal's relaxation moved far from the starting structure.", "At its size, the gap in r²SCAN is typically 20 to 40% too narrow, by our tests, and can be under half the real one."]}, "run_times": {"this_property": ["r²SCAN+SOC single point with band energies, 4 runs (14 atoms, 72 k-points): from 17 s (bands at 14 k-points) to 2.0 min (bands at 265 k-points) on 16 vCPUs (AMD EPYC), summing to 4.4 min.", "BoltzTraP2, band interpolation and Boltzmann transport (14 atoms, 20 bands, 523 irreducible k-points): 28 s on 4 vCPUs (Intel Xeon).", "BoltzTraP2, band interpolation and search for valleys (14 atoms, 20 bands, 523 irreducible k-points): 18 s on 4 vCPUs (Intel Xeon).", "Together these used 73 vCPU-minutes."]}}